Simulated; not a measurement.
{"formula": "YPt3Zn2", "space_group": "P6_3/mmc", "property": "electric field gradients and quadrupole couplings", "method": {"name": "r²SCAN", "program": "dft", "known_error": "These runs use's own PAW data, which differ from the ground state's."}, "notes": ["The gradients are for atoms at rest. Vzz is the tensor's principal value of largest size. A coupling is the size of eQVzz/h, for the isotope's tabulated quadrupole moment Q (Stone, IAEA, INDC(NDS)-0833, 2021). A site's number counts its element's sites in the structure's order.", "Spin–orbit coupling is left out, which can move the gradients at and beside Pt. In our tests it moved some heavy elements' by next to nothing, and Bi's in Bi₂Se₃ by over half."], "caution": "Some of these results are doubtful; see the notes after them.", "values": {"sites": {"Y": {"Vzz_1e21_V_per_m2": -2.96, "asymmetry": 0.0}, "Pt1": {"Vzz_1e21_V_per_m2": 4.63, "asymmetry": 0.0, "Vzz_axis": "along c"}, "Pt2": {"Vzz_1e21_V_per_m2": -5.16, "asymmetry": 0.0, "Vzz_axis": "along c (towards a neighbouring Zn)"}, "Zn": {"Vzz_1e21_V_per_m2": 3.12, "asymmetry": 0.0, "isotope": "67Zn", "quadrupole_coupling_size_MHz": 9.19, "highest_NQR_line_MHz": 2.76}}}, "structure": {"cell": {"a": 4.358, "c": 12.324}, "sites": [["Y", "2b", 0, 0, 0.25], ["Pt", "2a", 0, 0, 0], ["Pt", "4f", "1/3", "2/3", 0.1295], ["Zn", "4f", "1/3", "2/3", 0.5805]], "relaxed_in": "r²SCAN", "starting_structure": "a guess, made by putting other elements into another crystal's structure, and relaxing or resizing it with learned potentials"}, "ground_state": {"method": "r²SCAN", "program": "dft", "energy_above_hull_meV_per_atom": 15, "magnetic_order": "none"}, "notes_on_the_results": {"notes": ["At Pt2, a coarser mesh of k-points changes the gradient by 9%.", "By Löwdin's projections in the DFT code, Pt1's d orbitals hold 9.24 electrons, and dxy + dx²−y² − (dxz + dyz)/2 − dz² is +0.01, with z along the axis of Vzz; Pt2's d orbitals hold 9.21 electrons, and dxy + dx²−y² − (dxz + dyz)/2 − dz² is −0.03, with z along the axis of Vzz. These counts move charge from anions to cations, so they compare only between sites with like neighbours, and to about 0.03 electron. A positive imbalance makes Vzz more positive, but uneven p orbitals, which aren't counted, often outweigh it.", "The gradient at Pt1 and Pt2 is what is left of large parts that cancel.", "At Y and Zn, a coarser mesh of k-points may change the gradient by up to a quarter, or by 0.04 × 10²¹ V/m² where it is small.", "We haven't compared a gradient at Pt1 and Pt2 with measurement, so the known error doesn't cover it."]}, "run_times": {"this_property": ["r²SCAN single point with electric field gradients (12 atoms, 1,350 k-points): 93 s on 4 vCPUs (Intel Xeon).", "r²SCAN single point with electric field gradients on a coarser k-mesh as a check (12 atoms, 576 k-points): 54 s on 4 vCPUs (Intel Xeon).", "r²SCAN single point (12 atoms, 576 k-points): 35 s on 4 vCPUs (AMD EPYC).", "Together these used 12 vCPU-minutes."]}}